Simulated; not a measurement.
{"material": "amorphous Nb₄₃Si₃₅Ti₂₂ oxide", "family": "optical oxide films and glasses", "design": {"base": "Nb", "second": "Si", "second_percent": 35, "third": "Ti", "third_percent": 22, "fourth": null, "fourth_percent": 0}, "nominal_atomic_percent": {"Nb": 13.37, "O": 68.9, "Si": 10.89, "Ti": 6.84}, "method": "One cell of this glass, which learned potentials quenched from the melt and DFT then relaxed. One cell's values scatter about the glass's. Springs kept the hot anions from pairing. So fast a quench leaves more disorder than a real glass has, and the composition may really crystallise or unmix. VASP then calculated the cells in r²SCAN+rVV10 at one k-point, without spin. A cell counts as relaxed if no force is over 0.15 eV/Å. A learned potential proposes how the ions follow a strain or a field, and directions in which it slides are pinned. That can leave one cell's modulus a fifth too high. The moduli are Voigt's averages, an upper bound. Neighbours are counted within 1.32 times the cation's usual distance to its three nearest anions, and their means are over the cations. The mean bond length averages each kind of bond's median. The formation energy is from the elements' crystals and molecules, whose runs had their own cutoff and k-meshes, with no correction. The electrons' responses are plain r²SCAN's. The spectrum is of independent electrons on a finer mesh, with the empty bands raised by HSE06's shift. Tauc's line is fitted where α is 30,000 to 200,000 per cm, and no gap is given where it ends well below the cells' lowest transitions. The index is at 633 nm, from ε∞ in a finite field, with that spectrum's dispersion.", "check_against_measurements": {"summary": "Against measurements on dense films and bulk glasses of oxides and oxynitrides, this method's mean error, and its root-mean-square error in a change, were: density 1% low and 5% (45 cases); Young's modulus 18% low and 21% (29 cases); index 1% high and 3% (34 cases); dielectric constant κ 3% low and 37% (76 cases); Tauc gap 13% low and 23% (31 cases, and 1 with no value). Over amorphous materials of all sorts, they were 1% high and 2% for 50 bond lengths, and 1% high and 13% for 53 coordination numbers. No formation energy or thermal conductivity was compared.", "properties": {"density": {"bar": "met", "least_change_taken_as_resolved": "12%"}, "Young's modulus": {"bar": "missed, with an error in a change of 21% (23% among films), against a bar of 11% and 64% for predicting no change", "least_change_taken_as_resolved": "26%"}, "refractive index": {"bar": "missed, with an error in a change of 4.1% among films, against a bar of 3.5% and 19% for predicting no change", "least_change_taken_as_resolved": "7%"}, "dielectric constant κ": {"bar": "missed, with an error in a change of 37% (45% among films), against a bar of 15% and 90% for predicting no change", "least_change_taken_as_resolved": "57%"}, "Tauc gap": {"bar": "missed, with an error in a change of 23%, against a bar of 9% and 39% for predicting no change", "least_change_taken_as_resolved": "26%"}, "mean bond length": {"bar": "missed, with an error in a change of 2.7% among films, against a bar of 2% and 22% for predicting no change", "least_change_taken_as_resolved": "4%"}, "mean coordination number": {"bar": "missed, with an error in a change of 13% (15% among films), against a bar of 10% and 69% for predicting no change", "least_change_taken_as_resolved": "17%"}}}, "atoms_in_the_cell": {"Nb": 14, "O": 71, "Si": 11, "Ti": 7}, "density_g_per_cm3": 3.63, "youngs_modulus_gpa": 77.937, "mean_coordination": 4.875, "mean_bond_length_angstrom": 1.836, "formation_energy_ev_per_atom": -2.954, "static_dielectric_constant": 15.625, "refractive_index": 1.999, "tauc_gap_ev": 4.304, "bulk_modulus_gpa": 57.195, "shear_modulus_gpa": 30.614, "electronic_dielectric_constant": 3.815, "hse06_gap_between_levels_at_gamma_ev": 4.061, "failures": [], "structure_from_the_learned_potential": {"cubic_cell_side_angstrom": 11.2, "positions_angstrom": {"Nb": [[8.966, 5.529, 8.337], [11.017, 2.709, 2.736], [8.969, 3.299, 10.969], [0.035, 10.786, 2.335], [10.043, 1.072, 5.498], [0.263, 7.694, 8.308], [2.759, 6.899, 4.541], [5.828, 6.055, 5.864], [8.104, 6.956, 11.148], [2.385, 9.402, 6.569], [5.987, 3.089, 2.141], [10.321, 8.608, 5.083], [5.765, 0.273, 7.732], [3.217, 9.784, 0.808]], "O": [[5.058, 7.389, 9.076], [6.304, 9.394, 4.017], [1.758, 10.236, 2.22], [6.746, 6.789, 4.236], [2.388, 6.771, 2.716], [9.765, 10.436, 9.388], [9.668, 1.186, 7.777], [3.579, 8.39, 5.264], [5.123, 1.482, 6.324], [7.083, 1.439, 8.396], [4.108, 9.388, 10.401], [10.268, 7.949, 6.946], [11.026, 8.238, 10.048], [10.521, 10.509, 5.785], [4.489, 0.132, 4.24], [6.722, 5.604, 7.833], [6.687, 4.444, 5.394], [4.453, 2.821, 1.083], [4.695, 4.76, 9.561], [1.164, 8.419, 5.313], [6.837, 7.4, 1.304], [2.162, 8.2, 0.554], [2.124, 7.241, 7.822], [6.089, 4.889, 2.24], [0.787, 0.729, 9.025], [2.651, 2.696, 10.434], [3.929, 9.41, 7.716], [0.121, 0.924, 3.798], [0.448, 1.949, 6.129], [10.83, 5.833, 8.41], [4.049, 0.331, 1.683], [6.837, 0.371, 2.276], [7.332, 2.975, 0.461], [10.809, 10.299, 0.537], [9.126, 5.129, 10.42], [2.296, 11.199, 6.158], [9.054, 5.112, 6.45], [10.546, 7.012, 4.027], [0.418, 4.417, 3.163], [2.521, 0.251, 10.98], [10.401, 9.509, 3.283], [2.923, 2.203, 5.023], [6.662, 10.46, 6.358], [6.679, 5.927, 10.432], [9.573, 1.114, 2.008], [8.746, 5.118, 3.585], [8.939, 6.262, 1.529], [1.066, 9.44, 7.884], [4.272, 5.76, 7.088], [7.656, 2.608, 3.102], [1.986, 5.672, 5.822], [9.847, 1.748, 10.278], [1.355, 1.964, 1.825], [8.631, 0.442, 4.319], [8.386, 2.386, 6.187], [2.221, 4.801, 8.518], [9.917, 2.834, 4.346], [8.606, 3.498, 8.718], [8.467, 8.756, 5.246], [2.49, 5.598, 0.231], [8.535, 7.154, 9.077], [0.247, 6.496, 1.324], [5.103, 2.623, 3.753], [4.345, 5.953, 4.552], [6.128, 9.917, 8.86], [4.494, 9.137, 1.981], [8.716, 8.767, 11.175], [10.068, 3.6, 1.268], [4.241, 0.642, 8.812], [2.519, 2.19, 7.652], [6.219, 7.879, 6.36]], "Si": [[8.36, 2.2, 7.782], [5.748, 5.929, 9.111], [6.884, 9.1, 5.495], [4.446, 1.627, 4.855], [4.831, 8.971, 9.022], [10.416, 0.691, 9.171], [10.06, 9.435, 10.617], [1.824, 6.757, 1.17], [8.18, 1.072, 2.899], [2.01, 1.639, 6.234], [2.67, 5.773, 7.306]], "Ti": [[7.286, 6.236, 2.678], [2.994, 1.618, 0.97], [2.552, 1.266, 9.224], [5.403, 10.497, 2.925], [8.464, 4.072, 5.062], [3.033, 4.487, 10.1], [10.431, 5.812, 2.695]]}}, "structure_relaxed_by_dft": {"cubic_cell_side_angstrom": 11.211, "positions_angstrom": {"Nb": [[8.981, 5.564, 8.343], [11.012, 2.696, 2.74], [8.978, 3.326, 10.965], [0.072, 10.806, 2.337], [10.062, 1.07, 5.507], [0.257, 7.722, 8.309], [2.742, 6.923, 4.553], [5.84, 6.058, 5.885], [8.108, 6.969, 11.163], [2.382, 9.407, 6.569], [5.992, 3.11, 2.132], [10.326, 8.613, 5.09], [5.791, 0.3, 7.735], [3.228, 9.783, 0.807]], "O": [[5.057, 7.395, 9.074], [6.295, 9.379, 4.032], [1.797, 10.254, 2.236], [6.808, 6.784, 4.278], [2.385, 6.747, 2.726], [9.775, 10.451, 9.411], [9.682, 1.184, 7.779], [3.563, 8.441, 5.253], [5.13, 1.485, 6.321], [7.109, 1.46, 8.414], [4.133, 9.398, 10.418], [10.25, 7.955, 6.954], [11.034, 8.244, 10.059], [10.549, 10.516, 5.775], [4.494, 0.123, 4.233], [6.727, 5.609, 7.843], [6.684, 4.441, 5.393], [4.461, 2.83, 1.065], [4.697, 4.756, 9.568], [1.15, 8.379, 5.343], [6.845, 7.418, 1.319], [2.163, 8.204, 0.568], [2.119, 7.25, 7.827], [6.099, 4.909, 2.259], [0.79, 0.73, 9.036], [2.65, 2.69, 10.436], [3.879, 9.401, 7.75], [0.124, 0.931, 3.815], [0.448, 1.965, 6.129], [10.84, 5.845, 8.398], [4.077, 0.33, 1.669], [6.876, 0.3, 2.272], [7.342, 3.0, 0.449], [10.847, 10.312, 0.542], [9.123, 5.168, 10.431], [2.279, 0.002, 6.172], [9.045, 5.136, 6.445], [10.524, 7.019, 4.026], [0.401, 4.413, 3.155], [2.538, 0.248, 10.991], [10.465, 9.522, 3.297], [2.928, 2.196, 5.02], [6.682, 10.486, 6.363], [6.676, 5.948, 10.448], [9.597, 1.102, 2.014], [8.754, 5.094, 3.579], [8.94, 6.26, 1.534], [1.025, 9.455, 7.874], [4.274, 5.765, 7.111], [7.649, 2.582, 3.06], [1.998, 5.668, 5.829], [9.856, 1.766, 10.282], [1.335, 1.925, 1.817], [8.64, 0.451, 4.333], [8.395, 2.399, 6.194], [2.217, 4.809, 8.542], [9.92, 2.838, 4.347], [8.647, 3.526, 8.715], [8.473, 8.779, 5.248], [2.492, 5.59, 0.245], [8.532, 7.187, 9.089], [0.237, 6.503, 1.321], [5.113, 2.619, 3.744], [4.361, 6.023, 4.583], [6.121, 9.925, 8.831], [4.495, 9.132, 1.994], [8.743, 8.776, 0.009], [10.048, 3.594, 1.275], [4.251, 0.64, 8.808], [2.527, 2.201, 7.657], [6.21, 7.894, 6.376]], "Si": [[8.386, 2.218, 7.791], [5.743, 5.934, 9.121], [6.888, 9.113, 5.512], [4.454, 1.619, 4.845], [4.83, 8.978, 9.024], [10.426, 0.696, 9.183], [10.08, 9.447, 10.641], [1.821, 6.753, 1.179], [8.194, 1.043, 2.89], [2.013, 1.644, 6.239], [2.67, 5.778, 7.321]], "Ti": [[7.3, 6.257, 2.693], [3.008, 1.612, 0.973], [2.561, 1.263, 9.224], [5.42, 10.484, 2.927], [8.472, 4.079, 5.08], [3.036, 4.484, 10.116], [10.427, 5.806, 2.691]]}}, "run_times": ["melt and quench on the learned potential PET-MAD-S 1.6 (with VASP's single points, to correct its pressure), 6 runs (96 to 103 atoms): 3,842 to 9,255 s each on 4 vCPUs (AMD EPYC, Intel Xeon).", "r²SCAN+rVV10 relaxation in VASP, 6 runs (96 to 103 atoms): 464 to 3,316 s each on 16 vCPUs (AMD EPYC, Intel Xeon).", "r²SCAN response to a field in VASP, 4 runs (96 to 103 atoms): 2,751 to 3,922 s each on 16 vCPUs (AMD EPYC, Intel Xeon).", "r²SCAN response to a field in VASP (again, by damped steps, as the Born charges had missed their sum rule), 2 runs (103 atoms): 3,639 to 8,833 s each on 16 vCPUs (AMD EPYC).", "r²SCAN+rVV10 force constants in VASP, 4 runs (96 to 103 atoms): 625 to 1,808 s each on 16 vCPUs (AMD EPYC).", "r²SCAN+rVV10 elastic constants in VASP, 6 runs (96 to 103 atoms): 1,041 to 2,631 s each on 16 vCPUs (AMD EPYC, Intel Xeon).", "HSE06 levels in VASP, 4 runs (96 to 103 atoms): 247 to 541 s each on 16 vCPUs (AMD EPYC).", "r²SCAN optical spectrum in VASP, 4 runs (96 to 103 atoms): 727 to 1,623 s each on 16 vCPUs (AMD EPYC)."]}